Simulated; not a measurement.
{"formula": "C18H12N2S2", "space_group": "C2", "property": "effective masses", "method": {"name": "r²SCAN+rVV10 without spin–orbit coupling or phonons, as the bare bands' conductivity masses, averaged over each edge's carriers at 300 K", "program": "The DFT code and BoltzTraP2 26.3.1"}, "notes": ["A carrier's mass is the harmonic mean over directions.", "The distance to the next band is the least at one k-point, among the states within 0.1 eV of the edge.", "Coordinates of k are in the reciprocal axes of the conventional cell.", "The remaining notes are on the crystal's structure and ground state.", "In a crystal of molecules, the gap in r²SCAN+rVV10 was typically 35 to 45% narrower than by G₀W₀ in our tests."], "structure": {"cell": {"a": 17.733, "b": 5.827, "c": 7.79, "beta": 115.17}, "sites": [["C", "4c", 0.0396, -0.0042, 0.4931], ["C", "4c", 0.0913, 0.2849, 0.8667], ["C", "4c", 0.1067, 0.4528, 0.0042], ["C", "4c", 0.1097, 0.1313, 0.5859], ["C", "4c", 0.1228, 0.3075, 0.7305], ["C", "4c", 0.1535, 0.6461, 0.008], ["C", "4c", 0.1716, 0.5, 0.7386], ["C", "4c", 0.1713, 0.0714, 0.5223], ["C", "4c", 0.1865, 0.6677, 0.8757], ["H", "4c", 0.0564, 0.133, 0.8682], ["H", "4c", 0.0823, 0.431, 0.1096], ["H", "4c", 0.1651, 0.7774, 0.1148], ["H", "4c", 0.1979, 0.5184, 0.6367], ["H", "4c", 0.2245, 0.8153, 0.8804], ["H", "4c", 0.2323, 0.1517, 0.5732], ["N", "4c", 0.1528, 0.9056, 0.3957], ["S", "4c", 0.0582, 0.8117, 0.3438]], "relaxed_in": "r²SCAN+rVV10", "starting_structure": "a measured one from the Crystallography Open Database"}, "values": {"electron_mass_mₑ": 4.3, "electron_masses_by_direction_mₑ": {"along b": 2.2, "at 5° from the normal to the ab plane": 4.9, "at 5° from a": 19}, "electron_density_of_states_mass_mₑ": 7.1, "effective_density_of_conduction_states_at_300_K_per_cm3": 4.8e+20, "conduction_bottom_at": "near k = (0.07, 0.46, −0.51)", "distance_to_the_next_conduction_band_eV": 0.12, "hole_mass_mₑ": 3.4, "hole_masses_by_direction_mₑ": {"along b": 2.2, "at 25° from the normal to the ab plane": 3.3, "at 7° from [10−1]": 7.0}, "hole_density_of_states_mass_mₑ": 3.1, "effective_density_of_valence_states_at_300_K_per_cm3": 1.4e+20, "valence_top_at": "Γ", "distance_to_the_next_valence_band_eV": 0.09}, "ground_state": {"method": "r²SCAN+rVV10", "program": "dft", "energy_above_hull_meV_per_atom": 232, "magnetic_order": "none"}, "notes_on_the_results": {"on_the_method": {"known_error": "We have no test on crystals of molecules or on bands as narrow as its electrons' and holes', whose masses depend strongly on the functional, and whose real carriers often hop as small polarons."}}, "run_times": {"this_property": ["r²SCAN+rVV10 single point with band energies, 5 runs (34 atoms, 24 k-points): from 10 s (bands at 44 k-points) to 31 s (bands at 320 k-points) on 16 vCPUs (AMD EPYC), summing to 1.9 min.", "r²SCAN+rVV10 single point with band energies (34 atoms, 24 k-points, bands at 1 k-point): 11 s on 4 vCPUs (AMD EPYC).", "BoltzTraP2, band interpolation and Boltzmann transport (34 atoms, 4 bands, 404 irreducible k-points): 6 s on 4 vCPUs (AMD EPYC).", "Together these used 32 vCPU-minutes."]}}